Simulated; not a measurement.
{"formula": "Pt12Al3Sb", "space_group": "P4/mmm", "property": "optical response and colour of a metal", "method": {"name": "r²SCAN", "program": "dft", "known_error": "In our tests on 21 metals, its reflectance near 633 nm missed the measured one by 4 percentage points in the median, but by 19 to 28 in copper, TiN and AuAl₂, and in an earlier test by 38 in VN."}, "notes": ["The spectrum is that of independent particles, without local fields or spin–orbit coupling. The free electrons' damping isn't calculated, but taken as 0.1 eV. The transitions between bands are smeared by 0.1 eV, and their lifetimes, which would smooth peaks and dips, are left out.", "A reflectance is a flat surface's at normal incidence, and the colour is that of its mirror reflection in daylight. They and ε are means over polarisations. The film is free-standing and has that mean ε, and the sunlight is AM1.5G. The sphere is far smaller than the wavelength, and a value for a range is a mean over photon energy.", "The lowest plasmon is taken as the first energy at which ε₁ rises through zero with an ε₂ under 2, or under 5 if that zero is sharp. The strongest peak of energy loss can lie far higher. Over 8 eV ε₁ often grazes zero, so the plasmon can be many eV wide, and another zero could have counted. Its energy hasn't been tested against measurement."], "structure": {"cell": {"a": 3.924, "c": 15.78}, "sites": [["Pt", "1a", 0, 0, 0], ["Pt", "1b", 0, 0, 0.5], ["Pt", "2g", 0, 0, 0.2447], ["Pt", "4i", 0, 0.5, 0.1219], ["Pt", "4i", 0, 0.5, 0.3658], ["Al", "1c", 0.5, 0.5, 0], ["Al", "2h", 0.5, 0.5, 0.24], ["Sb", "1d", 0.5, 0.5, 0.5]], "relaxed_in": "r²SCAN", "starting_structure": "a guess, made by putting other elements into a known structure and scaling its cell"}, "values": {"unscreened_plasma_energy_of_free_electrons_eV": 2.38, "least_unscreened_plasma_energy_over_polarisations_eV": 1.36, "polarisation_of_plasmon_and_onset": "across c", "lowest_plasmon_eV": 19.01, "interband_onset_eV": null, "reflectance_percent": {"450 nm": 61, "550 nm": 61, "633 nm": 62, "650 nm": 62}, "permittivity_at_633_nm": {"ε1": 9.7, "ε2": 41}, "interband_ε2": {"0.5 eV": 29, "0.75 eV": 18, "1 eV": 23, "1.25 eV": 35, "1.5 eV": 36, "2 eV": 41, "3 eV": 21, "5 eV": 7.4}, "colour_CIELAB": {"L*": 83, "a*": 0, "b*": 0, "C*": 0}, "sunlight_absorbed_by_an_opaque_piece_percent": 41, "daylight_through_a_10_nm_film_percent": 11, "width_of_hyperbolic_range_eV": 0.0, "absorption_of_a_small_sphere_in_water_um2_per_um3": {"400 to 700 nm": 8.9, "700 to 1350 nm": 2.3}, "mean_interband_ε2_from_800_to_2500_nm": 27}, "ground_state": {"method": "r²SCAN", "program": "dft", "energy_above_hull_meV_per_atom": 23, "magnetic_order": "none"}, "notes_on_the_results": {"notes": ["The free electrons' plasma energy is 2.38 eV (2.7 across c and 1.4 along c). The plasmon is given for light polarised across c, where the crystal conducts best. That polarisation's ε₁ first rises through zero at 0.48 eV, but with an ε₂ of 30 that is too damped to count as a plasmon. The lowest zero that is sharp, or has little loss, is the plasmon at 19.01 eV.", "Up to 8 eV, the mean ε₂ of the transitions between bands has a local peak of 42 at 1.9 eV. For light polarised across c, the ε₂ of the transitions between bands is already over 1 at 0.3 eV, the lowest energy that is looked at, so no onset is given. A clear window, in which it stays under 1 just above the plasmon, is looked for only where the plasmon lies under 5 eV.", "At 633 nm, depending on the polarisation, it reflects 61% across c and 63% along c, a contrast of 2 points.", "The absorption of a small sphere of it in water has no strong, clear peak between 0.5 and 5 eV, but rises to 67 μm² per μm³ by 5 eV. The sphere's plasmon needs ε₁ near −3.5 and a small ε₂.", "From 6.87 eV to 7.15 eV, ε₁ is negative for one polarisation and positive for another, and that is the widest of several such stretches. But to count as hyperbolic it has to be larger in size than ε₂ in both, and no such range is 0.05 eV wide. Within that stretch it comes nearest at 7.00 eV, where ε is 0.45 + 6.5i across c and −0.15 + 6.6i along c."]}, "run_times": {"this_property": ["r²SCAN single point with independent-particle optics (16 atoms, 256 k-points, 128-point k-mesh for the optics, 256 bands, k·p interpolation between the k-points): 2.6 min on 4 vCPUs (Intel Xeon)."]}}